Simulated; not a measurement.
{"series": "Knocking Ru, kicked with one shared ligand, off bare Ru(0001), along the normal, after a modification (3 in the cell, or 4.0 per nm²)", "what_changes": "the modifier, and with it the site", "about": "These values are gathered from the members' own records, and the series may have further members that aren't given here. A pair of members is compared in the methods that have both. The methods disagree on it if two put it in opposite orders, each by more than any stated margin, and it's otherwise too close to tell if one is within that margin. Signs are counted likewise. A percentage is null where the mean size is within the margin. Agreement between methods doesn't show that they're right.", "quantities": [{"quantity": "the least kick that takes it off, in eV", "methods_and_checks": ["Molecular dynamics in r²SCAN in VASP, on few k-points, with each threshold found to within 3%. Where surfaces are compared, each has one site, chosen for its few bonds to the host, and beside a foreign atom if any is. It needn't be the easiest site. A group's atoms all get the same velocity, and the threshold for a recoil of just one of them could be quite different. A sample was searched again in other functionals. Three thresholds in r²SCAN were checked against electron-beam damage. A threshold's largest part is the energy to free an atom, which was checked by 24 elements' cohesive energies, without zero-point or spin–orbit terms. In r²SCAN those are a mean of 0.36 eV (6%) off, and the differences between elements 0.51 eV (25%), of which 94% have the right sign. The three thresholds meet the marks that were set beforehand, but those differences miss theirs, of 20%, so a comparison between elemental solids is rough."], "members": [{"member": "added Cl: RuCl from atom 58, with 11 bonds to Ru", "r²SCAN": 9.18}, {"member": "added F: RuF from atom 49, with 11 bonds to Ru", "r²SCAN": 8.8}]}, {"quantity": "the frozen removal energy, in eV", "methods_and_checks": ["In VASP, on few k-points. The energy to take the kicked atoms far away with every atom frozen, theirs and the slab's, as single points on the r²SCAN structure. The slab and the free atoms are each neutral, and each the lowest that a few starting spins led to. The other methods start from r²SCAN's electronic states, and only rVV10 has long-range dispersion. Nothing relaxes, so it's more than a desorption energy. It can't be measured."], "members": [{"member": "added Cl: RuCl from atom 58, with 11 bonds to Ru", "r²SCAN": 8.73, "r²SCAN+rVV10": 9.34, "PBEsol": 10.38, "RPBE": 7.62}, {"member": "added F: RuF from atom 49, with 11 bonds to Ru", "r²SCAN": 8.74, "r²SCAN+rVV10": 9.24, "PBEsol": 10.24, "RPBE": 7.64}], "agreement": {"margin": 0.1, "all methods": {"on_each_member's_sign": {"agree": 2, "disagree": 0}, "on_each_pair's_order": {"agree": 0, "disagree": 0, "too_close_to_tell": 1}}, "r²SCAN+rVV10 against r²SCAN": {"on_each_member's_sign": {"agree": 2, "disagree": 0}, "on_each_pair's_order": {"agree": 0, "disagree": 0, "too_close_to_tell": 1}, "mean_difference": 0.555, "mean_absolute_difference_as_percent_of_the_mean_size": 6.4, "mean_absolute_difference_in_changes_between_members_as_percent_of_their_mean_size": null}, "PBEsol against r²SCAN": {"on_each_member's_sign": {"agree": 2, "disagree": 0}, "on_each_pair's_order": {"agree": 0, "disagree": 0, "too_close_to_tell": 1}, "mean_difference": 1.58, "mean_absolute_difference_as_percent_of_the_mean_size": 18.0, "mean_absolute_difference_in_changes_between_members_as_percent_of_their_mean_size": null}, "RPBE against r²SCAN": {"on_each_member's_sign": {"agree": 2, "disagree": 0}, "on_each_pair's_order": {"agree": 0, "disagree": 0, "too_close_to_tell": 1}, "mean_difference": -1.11, "mean_absolute_difference_as_percent_of_the_mean_size": 12.7, "mean_absolute_difference_in_changes_between_members_as_percent_of_their_mean_size": null}}}]}